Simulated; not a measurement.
{"formula": "Ga2SbAs", "space_group": "I-42d", "property": "point defect", "of": {"defect": "C on Sb's site"}, "method": {"name": "HSE06 supercell at one k-point, with the atoms held where r²SCAN+rVV10 left them after a search in PBEsol, and corrected for its size", "program": "VASP 6.6.1, with our DFT code for the band gap and the permittivities, and pydefect 0.10.1 for the correction", "known_error": "Only two deep acceptors' levels were checked, which were 0.06 and 0.13 eV deeper than measured."}, "notes": ["Charges from +1 to −1 were calculated, in a supercell of 48 atoms whose images lie 11.0 Å apart. There, at one mean-value k-point, away from Γ, VASP relaxed six defect structures with PBEsol, and then, with r²SCAN+rVV10, the best at each charge that the defect held. A relaxation stops, often at its first step in the second functional, once it is predicted to gain under 4 meV more in the first or 8 meV in the second, and that gain is counted. One that runs out of steps may have up to 50 meV left. The size correction (after Kumagai and Oba) uses a static permittivity of 15.0 to 15.2 by axis.", "Only the nearest neighbours are listed, so longer bonds may be left out.", "A shallow level's depth isn't the hybrid's own, since the model takes its mass and permittivity from the study in r²SCAN.", "The remaining notes are on the crystal's structure and ground state.", "Without spin–orbit coupling, a narrow gap in r²SCAN+rVV10 of a compound of Sb, Te, Hg or Tl can be too wide as well as too narrow.", "With spin–orbit coupling a gap in r²SCAN+rVV10 is usually too narrow, so it needn't be nearer the real one than the gap without."], "caution": "Some of these results are doubtful; see the notes after them.", "values": {"host_band_gap_eV": 1.07, "stable_charges": [0, -1], "transition_levels": [{"charges": "0/-1", "above_valence_band_eV": 0.01, "below_conduction_band_eV": 1.05, "kind": "shallow acceptor"}]}, "structure": {"cell": {"a": 5.88, "c": 11.717}, "sites": [["Ga", "8d", 0.2749, 0.25, 0.125], ["Sb", "4a", 0, 0, 0], ["As", "4b", 0, 0, 0.5]], "relaxed_in": "r²SCAN+rVV10", "starting_structure": "a calculated one from the Alexandria database"}, "ground_state": {"method": "r²SCAN+rVV10", "program": "our DFT code", "energy_above_hull_meV_per_atom": 17, "magnetic_order": "none"}, "notes_on_the_results": {"notes": ["VASP then ran HSE06 on two of the defect's structures and on the perfect cell, with the atoms held. Those are the states that were stable in r²SCAN or might become so, and the hybrid hasn't tested any other charge. The valence-band top is the perfect cell's highest level, moved by r²SCAN's step from its k-point to the true top, and the gap of 1.1 eV is HSE06's by our DFT code. These values leave out spin–orbit coupling, which narrows the ground state's gap by 0.15 eV.", "As the Fermi level rises through the gap, the defect's charge goes from 0 to −1. (0/−1) is shallow: no deeper state of its hole was found, and a hydrogen-like model with a calculated band mass of 0.25 free-electron masses binds it by roughly 0.015 eV. No positive state was found to be stable in the gap.", "Counting from the valence-band top, the study from r²SCAN+rVV10's energies, in the same gap, has (0/−1) shallow, about 0.015 eV from the valence-band top by a hydrogen-like model.", "At a charge of −1, it has 4 Ga at 2.08 Å, where Sb had 4 Ga at 2.63 Å.", "In HSE06 some of the charge is in a band at a charge of 0, so that state is left out.", "These further numbers aren't settled. A state at a charge of 0 isn't counted, since some of the charge is in a band. If it is counted, then by HSE06's own states, at 0 and −1, (0/−1) lies 0.05 eV above the valence-band top. The energy of so spread a hole depends on the cell. At its one k-point, the perfect crystal's highest filled level lies 0.23 eV below the valence-band top, and the hole gains up to 0.11 eV by exchange with itself."]}, "run_times": {"this_property": ["Our DFT code, r²SCAN single point, 2 runs (8 atoms): 12 s (200 k-points) and 13 s (75 k-points) on 4 vCPUs.", "Our DFT code, r²SCAN single point with band energies, 3 runs (8 atoms): from 8 s (5×5×5 k-mesh, bands at 4 k-points) to 15 s (147 k-points, bands at 3 k-points) on 4 vCPUs (Intel Xeon), summing to 37 s.", "Our DFT code, HSE06 single point with band energies (8 atoms, 75 k-points, bands at 2 k-points): 61 s on 16 vCPUs (AMD EPYC).", "Our DFT code, r²SCAN DFPT Γ-point phonons, permittivity and Born charges with their ground state (8 atoms, 200 k-points, further k-points of its own for the field's response): 78 s on 16 vCPUs (AMD EPYC).", "pydefect, finite-size charge corrections, 6 runs: 2 to 3 s each on 4 vCPUs (AMD EPYC), summing to 16 s.", "Its runs, timed or not, include those on the perfect crystal, and the semilocal search for the defect's structures."]}}